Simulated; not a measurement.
{"formula": "Mg2Pd", "space_group": "Fd-3m", "property": "relaxed structure and formation energy", "method": {"name": "r²SCAN", "program": "dft", "known_error": "On alloys and other crystals with few anions or none in our tests, it missed measured formation enthalpies by 0.05 eV per atom and volumes by 1.5% on average. Its competing phases and elements may have used one too. Put on one zero, their energies agreed within 0.13 meV per atom in nine of ten, but about one magnetic run in fifty ended in another state."}, "notes": ["A learned potential took the relaxation's first steps, and DFT finished it. No distortion of lower symmetry was looked for, except any that an order of spins or orbitals brings, so the crystal may be unstable against one.", "The hull is built from a list of measured and predicted phases of these elements, in the same method. Most of those were relaxed by a learned potential and then loosely by DFT, which in a few left the potential's cell as it was.", "In our tests the cohesive energies of 22 transition metals missed by 0.4 eV per atom on average, and a compound carries its elements' errors in proportion.", "The states at the Fermi level are averaged over about 0.1 eV.", "A label such as Mg1 counts that element's sites, in the structure's order."], "values": {"formation_energy_eV_per_atom": -0.528, "energy_above_hull_meV_per_atom": 0, "cohesive_energy_eV_per_atom": 3.04, "band_gap_eV": 0.0, "states_at_fermi_level_per_eV_per_atom": 0.36, "unenhanced_sommerfeld_coefficient_mJ_per_K2_per_mol_of_atoms": 0.86, "density_g_per_cm3": 4.74, "volume_Å3_per_atom": 18.12, "magnetic_order": "none", "dimensions_of_bonding": 3, "is_polar": false, "nearest_neighbours_Å": {"Mg–Pd": 2.66}, "neighbours": {"Mg1": "6 Pd at 2.66 Å and 6 Mg at 3.04 Å [icosahedron]", "Mg2": "4 Pd (2 at 2.73 and 2 at 3.01 Å) and 10 Mg (2 at 3.04, 4 at 3.15 and 4 at 3.30 Å)", "Pd": "9 Mg (3 at 2.66, 3 at 2.73 and 3 at 3.01 Å) and 3 Pd at 3.11 Å [icosahedron]"}, "lowest_mixture_of_other_formulas": [{"formula": "Mg5Pd2", "space_group": "P6_3/mmc", "share_of_atoms": 0.778, "formation_energy_eV_per_atom": -0.468, "structure_is_from": "the Materials Project"}, {"formula": "MgPd", "space_group": "Pm-3m", "share_of_atoms": 0.222, "formation_energy_eV_per_atom": -0.717, "structure_is_from": "the Materials Project"}], "energy_above_that_mixture_meV_per_atom": -5}, "structure": {"origin_choice": 2, "cell": {"a": 12.027}, "sites": [["Mg", "16c", 0, 0, 0], ["Mg", "48f", 0.4307, 0.125, 0.125], ["Pd", "32e", 0.2164, 0.2164, 0.2164]], "relaxed_in": "r²SCAN", "before_relaxation": {"source": "a calculated one from the Materials Project", "space_group": "Fd-3m", "origin_choice": 2, "cell": {"a": 12.021}, "sites": [["Mg", "16c", 0, 0, 0], ["Mg", "48f", 0.4303, 0.125, 0.125], ["Pd", "32e", 0.2159, 0.2159, 0.2159]]}}, "notes_on_the_results": {"notes": ["The formation energy is relative to hcp Mg and fcc Pd (ferromagnetic in r²SCAN, unlike the real metal; the moments lower it by about 10 meV per atom).", "Another structure of this formula, one built by analogy with a form of Mg₂Pt, in space group I4/mcm, lies 3 meV per atom above the crystal, which counts as a tie, and its volume is about 4% larger.", "The relaxed crystal is itself among the listed phases, one from the Materials Project, and the Materials Project or the COD lists a sample in its space group.", "No lower state came from starting with parallel spins."]}, "run_times": {"relaxation_and_ground_state": ["The learned potential PET-MAD, first guess at the structure, which DFT may not use (24 atoms): 10 s on 4 vCPUs (Intel Xeon).", "r²SCAN single point, 5 runs (24 atoms): from 10 s (3×3×3 k-mesh, spin-polarised) to 22 s (4×4×4 k-mesh, spin-polarised, light settings) on 4 vCPUs (AMD EPYC), summing to 81 s.", "r²SCAN relaxation (24 atoms, 5×5×5 k-mesh, 4 steps): 8 s on 16 vCPUs (AMD EPYC).", "r²SCAN single point with band energies (24 atoms, 5×5×5 k-mesh, bands at 29 k-points): 10 s on 16 vCPUs (AMD EPYC).", "Together these used 11 vCPU-minutes."]}}